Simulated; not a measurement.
{"reaction": "NiCl2 + NH3 → NiCl(NH2) + HCl", "what": "Exchange of Cl in nickel dichloride with NH3, in the gas", "ligands": {"NH2": "amido"}, "about": "Each species is calculated as one uncharged molecule in vacuum, in its lowest form found, whatever its form in a real solid, liquid or vapour. Molecules are chosen to fill series, and some have never been made.", "series": ["Exchange of Cl in MCl2 with NH3, in the gas", "Exchange of X in NiX2 with NH3, in the gas", "Exchange of Cl in NiCl2 with a co-reactant, in the gas"], "method": {"program": "The DFT code, in Gaussian basis sets, with all electrons and scalar relativity (X2C).", "structures": "Shapes, conformers and spins were searched with the learned potential OrbMol-v2. The lowest few of each spin were then relaxed in PBE0-D3(BJ), which also gave the harmonic vibrations. That used x2c-TZVPPall on C and H, and the energies' basis on other atoms.", "energies": "Single points on those structures, each with a search for lower electronic states, in x2c-TZVPPall (quadruple zeta from K on) with added diffuse functions, and with no counterpoise correction. Open shells are unrestricted, and so is a singlet where that lowers it. Each species has the spin that is lowest in ωB97M-V, which is the main method. ωB97M(2) is a double hybrid. Its second-order term can fail badly for a partly filled d shell, above all in the first row.", "CCSD(T)": "On restricted Hartree–Fock orbitals, in x2c-TZVPPall, plus MP2's change on going to x2c-QZVPPall with added diffuse functions. Hf to Hg instead have cc-pwCVTZ-PP and cc-pwCVQZ-PP, with core potentials. The valence is correlated, with any shells just under it, and the rest is frozen. It isn't extrapolated to a complete basis. Where CCSD(T)'s reference wasn't Hartree–Fock's lowest determinant, both runs of MP2 kept that reference, by maximum overlap. ", "thermal_terms": "An ideal gas at 1 bar, of rigid rotors with PBE0-D3(BJ)'s unscaled harmonic vibrations. The entropy of modes under about 100 cm⁻¹ is damped by Grimme's formula. Only one conformer counts, so entropies and free energies of floppy molecules are rough. All the methods share these terms, and the spin–orbit shift.", "charges_and_bond_orders": "Intrinsic charges and spin populations come from the DFT code's own form of intrinsic atomic orbitals, and bond orders are Wiberg–Mayer indices in similar orbitals.", "spin_orbit_coupling": "Only degenerate radicals' first-order lowering is counted, from their PBE0 orbitals, or for a free atom from the DFT code's built-in PBE atom."}, "check_against_measurements": "This reaction counts as unchecked, as the check had too few cases like it. On 30 measured exchange enthalpies (nearly all the mean, per ligand, of replacing all of a centre's halides, methyls or hydrides with HF or water), ωB97M-V is off by a mean of 5 kJ/mol (11%), and passes the marks that were set beforehand.", "check_of_the_search": "Of 139 random reactions that were searched again, with 2.5 times the effort and other random starts, 0 of 263 species and 2 of 32 saddles came out over 4 kJ/mol lower. The largest fall in a barrier was 41 kJ/mol (13%). The reaction enthalpies moved by a mean of 0.1 kJ/mol (0.04%). That leaves out 1 whose repeat hadn't ended.", "doubts": ["Some of these results are doubtful; see the notes after them."], "products_less_reactants": {"enthalpy_at_298_K_kJ_per_mol": {"ωB97M-V": 83.2, "PBE0-D3(BJ)": 81.6, "r²SCAN-D4": 83.8, "ωB97M(2)": 75.7, "CCSD(T)": 78.1}, "agreement": "The 5 values agree on its sign. They span 8 kJ/mol, or 10% of ωB97M-V's.", "its_parts_kJ_per_mol": {"ωB97M-V electronic energy": 94.5, "spin–orbit shift": 0.2, "PBE0-D3(BJ) zero-point energy": -11.9, "heating to 298 K": 0.4}, "PBE0-D3(BJ)_entropy_at_298_K_J_per_mol_K": 12, "ωB97M-V_Gibbs_energy_at_1_bar_kJ_per_mol": {"298 K": 80, "500 K": 77, "700 K": 73}, "D3(BJ)_dispersion's_part_of_PBE0's_value_kJ_per_mol": 0.0}, "barrier": {"path": "One step, in the reactant's spin, in which one molecule of the co-reactant binds to the centre, and passes a hydrogen to the leaving ligand's donor atom. No other mechanism was searched, and one may be faster. Any complex of the two reactants isn't calculated here. Where a Lewis acid meets a base such as NH3 or H2O, the barrier from their complex can be higher by 100 kJ/mol or more.", "search": "It's the lowest found in 32 tries with the learned potential OrbMol-v2, refined in PBE0-D3(BJ). It was followed downhill to both sides in PBE0-D3(BJ) too. ", "check_against_measurements": "This kind of step is unchecked, as the check had no such case. A check on 9 measured activation energies (of β-hydride elimination from alkyls of B, Al and Ga, and of the decay of SiH4, Si2H6 and GeH4) missed its marks, as only 5 gave a saddle in PBE0. With ωB97M-V added for such saddles, 9 of the same cases give one, and ωB97M-V is off by a mean of 10 kJ/mol (6.3%), and most on Si2H6, whose saddle lies under its products. Its changes between like molecules are 83% off, and too few are clear for a verdict.", "notes": ["In enthalpy the saddle lies below the separate products, so parting those takes more than this barrier."], "from_the_separate_reactants_to_the_saddle_without_tunnelling": {"enthalpy_at_298_K_kJ_per_mol": {"ωB97M-V": 71.7, "PBE0-D3(BJ)": 64.6, "r²SCAN-D4": 66.1, "ωB97M(2)": 68.6, "CCSD(T)": 67.2}, "agreement": "The 5 values agree on its sign. They span 7 kJ/mol, or 10% of ωB97M-V's.", "its_parts_kJ_per_mol": {"ωB97M-V electronic energy": 81.7, "spin–orbit shift": 0.2, "PBE0-D3(BJ) zero-point energy": -5.7, "heating to 298 K": -4.5}, "PBE0-D3(BJ)_entropy_at_298_K_J_per_mol_K": -112, "ωB97M-V_Gibbs_energy_at_1_bar_kJ_per_mol": {"298 K": 105, "500 K": 128, "700 K": 150}, "D3(BJ)_dispersion's_part_of_PBE0's_value_kJ_per_mol": -6.4}, "saddle_in_PBE0-D3(BJ)": {"imaginary_wavenumber_cm⁻¹": 79, "breaking": [{"bond": "N–H", "length_Å": 1.85, "order": 0.14}, {"bond": "Ni–Cl", "length_Å": 3.065, "order": 0.08}], "forming": [{"bond": "Cl–H", "length_Å": 1.326, "order": 0.79}, {"bond": "Ni–N", "length_Å": 1.802, "order": 0.7}], "moving_hydrogen's_intrinsic_charge_e": 0.22, "centre's_intrinsic_charge_e": 1.14, "atoms_Å": "Ni 0.000 0.000 0.000; Cl -1.762 1.026 2.288; Cl 2.068 0.178 0.179; N -1.709 -0.279 -0.499; H -2.047 0.697 1.036; H -2.068 -0.022 -1.408; H -2.267 -1.038 -0.134"}}, "rates": {"method": "Transition-state theory for this one path, with no tunnelling or recrossing, for a free precursor molecule in 100 Pa of the co-reactant. It's capped where the step or its reverse would outrun the collisions of hard spheres 5 Å across. Where the two bind by over about 90 kJ/mol, most of the precursor can be held as their complex, and reacts more slowly than this. It's the forward rate alone, in the high-pressure limit, so a small molecule at a reactor's pressure can be far slower, and a surface far faster. The rates aren't checked against measurements, and an error of 10 kJ/mol changes one 8-fold at 300 °C. The methods share their entropies, whose error can be tenfold too, and isn't in the spread.", "200 °C": {"log10_of_the_rate_per_s": {"ωB97M-V": -3.8, "PBE0-D3(BJ)": -3.0, "r²SCAN-D4": -3.2, "ωB97M(2)": -3.4, "CCSD(T)": -3.3}, "spread_across_methods_in_powers_of_ten": 0.8, "in_ωB97M-V": {"set_by": "the saddle", "ΔH_kJ_per_mol": 72, "log10_of_the_prefactor_of_exp(−ΔH/RT)_per_s": 4.2}}, "300 °C": {"log10_of_the_rate_per_s": {"ωB97M-V": -2.3, "PBE0-D3(BJ)": -1.7, "r²SCAN-D4": -1.8, "ωB97M(2)": -2.0, "CCSD(T)": -1.9}, "spread_across_methods_in_powers_of_ten": 0.6, "in_ωB97M-V": {"set_by": "the saddle", "ΔH_kJ_per_mol": 73, "log10_of_the_prefactor_of_exp(−ΔH/RT)_per_s": 4.3}}, "400 °C": {"log10_of_the_rate_per_s": {"ωB97M-V": -1.3, "PBE0-D3(BJ)": -0.7, "r²SCAN-D4": -0.8, "ωB97M(2)": -1.0, "CCSD(T)": -0.9}, "spread_across_methods_in_powers_of_ten": 0.6, "in_ωB97M-V": {"set_by": "the saddle", "ΔH_kJ_per_mol": 74, "log10_of_the_prefactor_of_exp(−ΔH/RT)_per_s": 4.5}}}, "species": [{"species": "NiCl2", "name": "nickel dichloride", "formula": "Cl2Ni", "spin": "triplet", "⟨S²⟩_in_ωB97M-V": 2.007, "spins_tried": ["singlet", "triplet"], "electronic_energies_of_other_low_spins_over_this_one_kJ_per_mol": {"broken-symmetry singlet (a mixture of spins, with ⟨S²⟩ = 1.00 in ωB97M-V)": {"ωB97M-V": 66.2, "PBE0-D3(BJ)": 56.2, "r²SCAN-D4": 55.9, "ωB97M(2)": 49.9}}, "starts_relaxed": {"by the learned potential": 14, "by DFT, until clearly higher": 7}, "in_PBE0-D3(BJ)": {"bonds_to_the_centre": [{"ligand": "Cl", "count": 2, "distances_Å": {"Ni–Cl": 2.054}, "bond_order": 0.73, "relaxed_force_constant_N_per_m": 266, "ligand's_intrinsic_charge_e": -0.55}], "angles_degrees": {"Cl–Ni–Cl": [180]}, "centre's_charge_e": {"intrinsic": 1.11, "Bader": 1.05}, "centre's_intrinsic_spin_population": 1.67, "dipole_moment_D": 0.0, "highest_filled_level_eV": -9.29, "orbital_gap_eV": 4.77, "zero_point_energy_kJ_per_mol": 6.3, "entropy_at_298_K_J_per_mol_K": 284, "strongest_harmonic_infrared_bands_[cm⁻¹,km/mol]": [[526, 133]], "atoms_Å": "Ni 0.000 0.000 0.000; Cl -1.714 0.454 1.037; Cl 1.713 -0.454 -1.037"}}, {"species": "NH3", "name": "ammonia", "formula": "H3N", "smiles": "N", "spin": "singlet"}, {"species": "NiCl(NH2)", "name": "amidochloronickel", "formula": "H2ClNNi", "spin": "triplet", "⟨S²⟩_in_ωB97M-V": 2.008, "spins_tried": ["singlet", "triplet"], "electronic_energies_of_other_low_spins_over_this_one_kJ_per_mol": {"broken-symmetry singlet (a mixture of spins, with ⟨S²⟩ = 0.90 in ωB97M-V)": {"ωB97M-V": 48.2, "PBE0-D3(BJ)": 46.5, "r²SCAN-D4": 44.4, "ωB97M(2)": 29.8}}, "starts_relaxed": {"by the learned potential": 30, "by DFT, until clearly higher": 10}, "in_PBE0-D3(BJ)": {"bonds_to_the_centre": [{"ligand": "Cl", "count": 1, "distances_Å": {"Ni–Cl": 2.092}, "bond_order": 0.55, "relaxed_force_constant_N_per_m": 243, "ligand's_intrinsic_charge_e": -0.66}, {"ligand": "NH2", "count": 1, "distances_Å": {"Ni–N": 1.766}, "bond_order": 0.86, "relaxed_force_constant_N_per_m": 383, "ligand's_intrinsic_charge_e": -0.44}], "angles_degrees": {"Cl–Ni–N": [180]}, "centre's_charge_e": {"intrinsic": 1.09, "Bader": 1.03}, "centre's_intrinsic_spin_population": 1.66, "dipole_moment_D": 3.69, "highest_filled_level_eV": -7.78, "orbital_gap_eV": 4.31, "zero_point_energy_kJ_per_mol": 67.1, "entropy_at_298_K_J_per_mol_K": 302, "strongest_harmonic_infrared_bands_[cm⁻¹,km/mol]": [[480, 135], [614, 60], [728, 68], [1575, 36], [3577, 50]], "atoms_Å": "Ni 0.000 0.000 0.000; Cl 1.704 -0.888 -0.826; N -1.437 0.753 0.698; H -2.301 0.277 0.910; H -1.523 1.727 0.948"}}, {"species": "HCl", "name": "hydrogen chloride", "formula": "HCl", "smiles": "Cl", "spin": "singlet"}], "notes_on_the_results": {"doubts": ["The DFT code warned of NiCl2 in CCSD(T) (reference not lowest), so that method's value is less sure.", "CCSD(T) is unsure for NiCl(NH2), whose T1 diagnostic is 0.043.", "CCSD(T) is unsure for the saddle, whose T1 diagnostic is 0.046."]}, "run_times": ["search over shapes, conformers and spins, with the learned potential OrbMol-v2, 4 runs (2 to 5 atoms): 9 to 22 s each on 4 vCPUs (AMD EPYC).", "PBE0-D3(BJ) relaxations and vibrations, in the DFT code, 4 runs (2 to 5 atoms): 4 to 1,105 s each on 4 vCPUs (AMD EPYC).", "single points in four functionals, with PBE0's charges and bond orders, in the DFT code, 7 runs (2 to 7 atoms): 8 to 148 s each on 4 vCPUs (AMD EPYC).", "CCSD(T) in a triple-zeta basis, and MP2 in a quadruple-zeta one, in the DFT code, 4 runs (2 to 4 atoms): 3 to 153 s each on 4 vCPUs (AMD EPYC, Intel Xeon).", "CCSD(T) in a triple-zeta basis, and MP2 in a quadruple-zeta one, in the DFT code, 2 runs (5 to 7 atoms): 154 to 2,994 s each on 8 vCPUs (AMD EPYC).", "search for the saddle point, with the learned potential OrbMol-v2 (7 atoms): 104 s on 4 vCPUs (AMD EPYC).", "PBE0-D3(BJ) saddle search and vibrations, in the DFT code (7 atoms): 582 s on 4 vCPUs (AMD EPYC)."]}